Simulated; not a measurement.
{"formula": "Ca3Ni4In4", "space_group": "I-43m", "property": "surface energy and work function", "of": {"face": "(2 1 1)", "terminations": ["Ca (out of CaNiIn), with In at 0.61 Å beneath it as cut", "NiIn (out of CaNiIn), with 2 Ni at 0.72 Å beneath it as cut"]}, "method": {"name": "r²SCAN on a slab", "program": "dft", "known_error": "In our r²SCAN tests, work functions were 0.2 eV too low on average and up to 0.7 (37 faces of 16 crystals), and five elements' mean surface energies within 21% of measurement; compounds' are untested."}, "notes": ["The slab has no spin, so any moment that Ni would take up at the face is left out.", "The surface stress is rough: in our test on one face of a metal, it went from 0.8 to 1.9 N/m with the mesh and the thickness.", "The cut shares one plane's atoms unevenly between the two sides, and a face that ends in a whole plane can have very different values.", "The cut breaks 16.4 Ca–In (3.19 to 3.62 Å), 8.2 Ni–In (2.48 to 2.62 Å), 6.8 Ca–Ni (3.24 Å), 5.5 Ca–Ca (3.87 Å) and 4.1 Ni–Ni (2.48 Å) bonds per nm², for the two new faces together.", "The slab's two sides differ, so its energy and stress are their means, and any pair of numbers is in the order of the terminations.", "The slab is bare and stoichiometric. A learned potential (PET-OMat) chose its cut and starting positions, from which r²SCAN relaxed it, with its middle held. A reconstruction may have been missed, and no other thickness was tried."], "structure": {"cell": {"a": 7.738}, "sites": [["Ca", "6b", 0, 0.5, 0.5], ["Ni", "8c", 0.1134, 0.1134, 0.1134], ["In", "8c", 0.2983, 0.2983, 0.2983]], "relaxed_in": "r²SCAN", "starting_structure": "a calculated one from the Alexandria database", "slab": {"atoms": 44, "thickness_A": 12.6, "surface_cell": {"a": 6.7, "b": 10.94, "gamma": 90.0}}}, "values": {"mean_surface_energy_J_per_m2": 1.05, "work_function_eV": [3.16, 3.83], "mean_tensile_surface_stress_averaged_over_directions_N_per_m": 1.1, "outer_atoms_move_out_from_slab_middle_A": [{"Ca": -0.13}, {"Ni": -0.28, "In": 0.09}]}, "ground_state": {"method": "r²SCAN", "program": "dft", "energy_above_hull_meV_per_atom": 15, "magnetic_order": "none"}, "notes_on_the_results": {"notes": ["Another cut of this face gives 1.1 J/m², as the mean of its two sides."]}, "run_times": {"this_property": ["The learned potential PET-OMat, first guess at the structure, which DFT may not use (11 atoms): 7 s on 4 vCPUs (AMD EPYC).", "The learned potential PET-OMat, screening and relaxations of candidate slabs, 3 runs (at most 112 atoms): from 62 s (1 face) to 3.1 min (8 faces) on 16 vCPUs, summing to 6.1 min.", "r²SCAN relaxation in a fixed cell, 6 runs (cell with vacuum): from 30 s (22 atoms, 36 k-points, 4 steps) to 3.3 min (44 atoms, 24 k-points, 4 steps) on 16 vCPUs, summing to 10 min.", "r²SCAN single point, 7 runs: from 30 s (33 atoms, 49 k-points, cell with vacuum) to 4.7 min (44 atoms, 45 k-points, cell with vacuum) on 16 vCPUs (Intel Xeon), summing to 17 min.", "r²SCAN single point, 2 runs (11 atoms): 2.8 min (833 k-points) and 3.8 min (972 k-points) on 4 vCPUs (Intel Xeon).", "Together these used 9.3 vCPU-hours.", "These runs were for 6 cuts of its faces together."]}}